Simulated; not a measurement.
{"material": "amorphous SiO₂/largely crystalline HfO₂ with an oxide layer of 50% Al and 50% Na", "family": "dipole layers between amorphous silica and largely crystalline hafnia", "design": {"dopant": "Na", "codopant": "Al", "share": 50}, "added_cations_1e14_per_cm2": {"Al": 3.63, "Na": 3.63}, "method": "Learned potentials made this structure. NEP89 quenched the two films, and PET-MAD relaxed them, and then, with every mass set to 25 u, melted the middle of the stack at 5000 K, held it at 3200 K for 4.5 ps, cooled it to 1400 K in 9 ps and then to 100 K, and relaxed it. r²SCAN at 500 eV (PAW, Γ point, dipole correction) then relaxed it for up to 12 steps, towards 0.12 eV/Å. Atoms tagged 0 stayed where the potentials put them, and those tagged 2 moved as one body. The undoped stacks' and crystalline oxides' values were calculated beforehand in the DFT code, with the same PAW files. A threshold shift is the vacuum step of a blank, which is the same stack with a layer of HfO₂, less this stack's.", "check_against_measurements": "This method missed its check: for six elements, differences between mean shifts were 0.32 V off, where 0.25 was allowed and predicting no change gives 0.44. That supports a large change's direction, and not its size. The other quantities are unchecked. Measured with Al alone, in other stacks: +40 mV for each 10¹⁴/cm² (Suarez-Segovia et al., IEEE Electron Device Letters), and +0.12 V for 0.56 nm of its oxide (Zheng et al., IEEE Transactions on Electron Devices, 2022). No measured shift was compared for Na.", "limits": "There is no silicon channel, gate metal or fixed charge, and the layer was put at the interface by hand. The potentials have no explicit long-range electrostatics. PET-MAD's energies favour large dipoles more than r²SCAN's do, so it probably exaggerates differences between layers. The slab's free faces can set its gap. The melt's height is fixed by an assumed volume for each oxide, which the added thickness mostly repeats.", "note": "This is one small glass. Its step scatters from glass to glass by 0.6 to 1.2 V, depending on the layer, so only the mean of many is a prediction. A state's shares are as the DFT code divides it among the atoms, and another division would give other shares.", "zero_of_the_shifts": "The blank only adds HfO₂ to HfO₂, which should shift nothing, yet its vacuum step lies 0.26 ± 0.05 V from that of the stack with no layer, for an unknown cause. So the zero of these shifts is unsure by about that much, and those from the blank were mostly more negative than the measured ones.", "threshold_shift_of_all_cells_V": {"mean": -0.811, "standard_error": 0.077, "cells": 125, "mean_from_the_stack_with_no_layer": -0.545}, "r2SCAN": {"vacuum_step_hafnia_less_silica_eV": -1.538, "slab_gap_eV": 3.821, "highest_filled_state_shares": {"Si": 0.0, "O": 0.95, "Hf": 0.03, "Al": 0.01, "Na": 0.01}, "lowest_empty_state_shares": {"Si": 0.0, "O": 0.41, "Hf": 0.58, "Al": 0.0, "Na": 0.0}, "threshold_shift_V": -0.257, "largest_force_left_eV_per_angstrom": 0.037, "dopants": {"Al": {"effective_coordination_number": 4.13, "oxygen_bond_angstrom": 1.788, "share_of_its_oxygens_on_Si": 0.36, "share_of_its_oxygens_on_Hf": 0.57}, "Na": {"effective_coordination_number": 4.55, "oxygen_bond_angstrom": 2.45, "share_of_its_oxygens_on_Si": 0.32, "share_of_its_oxygens_on_Hf": 0.64}}, "Si_O_Si_bridges": 45, "oxygens_on_one_Si": 6, "O_O_bonds": 0}, "structure_from_the_learned_potentials": {"cell_angstrom": [10.5, 10.5, 28.0], "elements": "Si O O Si O O Si O O O O O O O O O O O Si Si O Si O O O O Si Si O O Si O O Si Si O Si O Si Si O O O O Si Si O O O O O O O Si Si O O O Si Si Si O O Si O O O Si O O O Si O O O O Hf O O O O Hf O O O O Hf O O O O O O Hf O Hf O O Hf O O O O Hf Hf Hf Hf Hf O Hf Hf Hf Hf O Hf Hf Hf O Hf O O O O Hf O Hf O O O O O O O O O O Hf O O Hf O Hf O O O O Al Na O Al Na Al O O O O Al Na O Na", "tags": "0010011010001101100100001001101110110010011110000110110111001001011101011112112111121122221212222122122211212111212211221112211122121222112221121111111111111111", "positions_angstrom": [[9.808, 4.388, 6.061], [6.827, 3.411, 7.855], [9.568, 6.477, 12.073], [0.954, 9.727, 6.508], [6.502, 7.398, 5.512], [2.662, 7.256, 11.599], [2.969, 4.476, 9.187], [2.878, 5.903, 8.417], [8.56, 7.429, 9.853], [0.759, 0.532, 5.523], [5.803, 4.938, 6.064], [9.678, 7.114, 7.516], [4.514, 5.79, 12.72], [4.589, 0.55, 11.5], [9.866, 4.404, 7.676], [2.98, 8.356, 9.196], [9.82, 1.289, 11.87], [4.779, 7.23, 7.349], [6.358, 0.833, 6.496], [8.742, 0.224, 11.22], [8.28, 4.0, 5.667], [10.03, 7.358, 5.953], [0.396, 3.266, 5.568], [7.738, 0.859, 7.395], [6.436, 4.395, 10.265], [0.888, 8.255, 5.827], [6.811, 3.658, 6.258], [9.939, 6.936, 10.563], [2.23, 9.879, 11.219], [4.859, 0.7, 7.212], [0.073, 4.215, 9.09], [3.131, 4.769, 10.778], [5.869, 2.837, 12.245], [3.263, 0.778, 7.647], [5.831, 3.401, 9.111], [4.735, 6.711, 10.068], [3.914, 7.117, 8.692], [10.159, 9.804, 7.53], [5.873, 1.478, 11.293], [6.037, 6.415, 6.708], [4.265, 3.652, 8.674], [0.468, 3.66, 12.401], [5.904, 1.921, 9.741], [1.598, 3.706, 8.913], [3.839, 6.134, 11.344], [0.844, 1.93, 6.373], [7.196, 6.24, 7.866], [6.655, 10.052, 5.515], [10.175, 5.834, 5.386], [2.412, 1.859, 11.905], [0.066, 5.637, 9.856], [2.39, 1.992, 6.936], [0.527, 8.117, 10.442], [3.061, 0.759, 10.936], [7.415, 8.677, 5.91], [8.833, 9.366, 12.058], [9.814, 3.132, 9.999], [3.126, 0.954, 9.292], [9.21, 0.554, 8.042], [8.287, 7.394, 8.284], [9.813, 2.909, 11.604], [6.299, 2.237, 5.652], [8.869, 8.301, 5.265], [2.112, 8.407, 10.585], [10.222, 1.77, 7.573], [7.077, 5.455, 12.593], [7.242, 0.72, 11.596], [6.888, 4.054, 11.792], [7.6, 8.695, 7.552], [8.986, 0.256, 9.619], [2.43, 9.941, 7.176], [8.442, 6.088, 13.186], [5.056, 0.364, 16.398], [8.094, 7.48, 14.028], [5.381, 3.714, 15.152], [6.361, 8.944, 22.724], [5.051, 3.454, 17.04], [2.875, 5.402, 19.128], [2.863, 8.946, 22.726], [9.905, 10.249, 18.993], [8.549, 5.89, 16.918], [9.289, 9.919, 16.652], [2.652, 6.405, 15.197], [4.607, 6.541, 20.721], [0.82, 4.426, 16.915], [6.424, 6.211, 18.931], [4.606, 2.543, 22.297], [9.859, 6.505, 22.682], [1.109, 9.265, 20.912], [2.859, 3.692, 22.735], [7.321, 3.487, 17.483], [6.357, 1.25, 22.668], [5.546, 2.052, 18.429], [2.86, 10.38, 21.192], [1.102, 1.295, 20.712], [6.361, 10.381, 21.195], [4.605, 1.29, 20.712], [3.232, 9.187, 14.845], [9.861, 10.385, 21.198], [9.861, 8.948, 22.73], [9.532, 2.516, 18.561], [4.61, 9.263, 20.906], [8.11, 1.294, 20.716], [4.611, 7.797, 22.302], [1.12, 5.947, 18.409], [7.611, 1.69, 18.594], [1.107, 2.543, 22.302], [1.075, 9.253, 18.682], [6.354, 3.692, 22.725], [1.925, 8.083, 15.804], [8.298, 6.98, 18.56], [9.256, 3.987, 17.377], [8.112, 7.797, 22.303], [9.202, 9.981, 14.723], [6.358, 5.132, 21.201], [2.858, 5.132, 21.208], [4.544, 6.726, 18.475], [3.133, 2.864, 16.98], [1.11, 7.799, 22.307], [9.857, 1.252, 22.673], [4.559, 5.382, 17.059], [4.818, 8.535, 17.635], [8.161, 8.345, 17.054], [9.859, 5.135, 21.209], [8.113, 6.543, 20.72], [4.384, 5.495, 14.693], [0.065, 7.543, 15.455], [8.067, 0.905, 16.87], [8.11, 4.017, 20.915], [8.114, 9.266, 20.91], [2.812, 10.319, 19.043], [2.86, 6.504, 22.678], [6.555, 10.362, 19.12], [2.855, 1.25, 22.663], [1.109, 4.018, 20.92], [6.363, 6.501, 22.673], [5.118, 9.037, 15.41], [9.722, 5.199, 19.027], [4.605, 4.014, 20.91], [8.108, 2.546, 22.302], [9.857, 3.694, 22.734], [4.763, 0.123, 18.289], [2.243, 7.576, 17.796], [1.105, 6.546, 20.724], [9.162, 5.344, 14.421], [1.149, 2.162, 14.741], [1.821, 2.87, 13.226], [0.563, 0.229, 13.649], [2.677, 4.061, 14.253], [8.992, 6.828, 15.502], [6.434, 1.524, 14.757], [8.041, 9.238, 13.641], [8.348, 3.418, 12.042], [10.331, 7.593, 18.634], [5.427, 7.104, 15.148], [6.451, 9.755, 14.129], [1.959, 3.349, 15.775], [0.98, 5.704, 13.58], [0.88, 9.783, 16.785], [1.439, 2.25, 18.715]]}, "structure_after_r2SCAN": {"cell_angstrom": [10.5, 10.5, 28.0], "elements": "Si O O Si O O Si O O O O O O O O O O O Si Si O Si O O O O Si Si O O Si O O Si Si O Si O Si Si O O O O Si Si O O O O O O O Si Si O O O Si Si Si O O Si O O O Si O O O Si O O O O Hf O O O O Hf O O O O Hf O O O O O O Hf O Hf O O Hf O O O O Hf Hf Hf Hf Hf O Hf Hf Hf Hf O Hf Hf Hf O Hf O O O O Hf O Hf O O O O O O O O O O Hf O O Hf O Hf O O O O Al Na O Al Na Al O O O O Al Na O Na", "tags": "0010011010001101100100001001101110110010011110000110110111001001011101011112112111121122221212222122122211212111212211221112211122121222112221121111111111111111", "positions_angstrom": [[9.808, 4.388, 6.061], [6.827, 3.411, 7.855], [9.632, 6.404, 12.038], [0.954, 9.727, 6.508], [6.502, 7.398, 5.512], [2.712, 7.254, 11.604], [2.969, 4.477, 9.183], [2.878, 5.903, 8.417], [8.581, 7.402, 9.849], [0.759, 0.532, 5.523], [5.803, 4.938, 6.064], [9.678, 7.114, 7.516], [4.63, 5.782, 12.643], [4.64, 0.497, 11.466], [9.866, 4.404, 7.676], [2.997, 8.362, 9.202], [9.873, 1.264, 11.84], [4.779, 7.23, 7.349], [6.358, 0.833, 6.496], [8.779, 0.218, 11.19], [8.28, 4.0, 5.667], [10.03, 7.358, 5.953], [0.396, 3.266, 5.568], [7.738, 0.859, 7.395], [6.464, 4.377, 10.274], [0.888, 8.255, 5.827], [6.811, 3.658, 6.258], [9.972, 6.921, 10.546], [2.264, 9.864, 11.237], [4.859, 0.7, 7.212], [0.091, 4.216, 9.079], [3.138, 4.772, 10.772], [5.898, 2.805, 12.226], [3.263, 0.778, 7.647], [5.836, 3.401, 9.115], [4.759, 6.698, 10.038], [3.914, 7.117, 8.692], [10.159, 9.804, 7.53], [5.91, 1.456, 11.271], [6.037, 6.415, 6.708], [4.265, 3.652, 8.674], [0.519, 3.624, 12.404], [5.91, 1.912, 9.724], [1.609, 3.692, 8.898], [3.878, 6.128, 11.317], [0.844, 1.93, 6.373], [7.196, 6.24, 7.866], [6.655, 10.052, 5.515], [10.175, 5.834, 5.386], [2.47, 1.846, 11.85], [0.122, 5.649, 9.814], [2.39, 1.992, 6.936], [0.558, 8.108, 10.442], [3.113, 0.725, 10.913], [7.415, 8.677, 5.91], [8.889, 9.312, 11.924], [9.836, 3.146, 10.005], [3.143, 0.931, 9.284], [9.21, 0.554, 8.042], [8.287, 7.394, 8.284], [9.855, 2.888, 11.603], [6.299, 2.237, 5.652], [8.869, 8.301, 5.265], [2.138, 8.394, 10.592], [10.222, 1.77, 7.573], [7.148, 5.408, 12.62], [7.288, 0.717, 11.58], [6.927, 4.022, 11.799], [7.6, 8.695, 7.552], [8.994, 0.267, 9.6], [2.43, 9.941, 7.176], [8.53, 6.038, 13.178], [5.243, 0.363, 16.253], [8.229, 7.46, 13.964], [5.598, 3.672, 14.988], [6.626, 8.889, 22.538], [5.339, 3.386, 16.879], [3.136, 5.373, 18.946], [3.127, 8.892, 22.539], [10.142, 10.209, 18.811], [8.735, 5.81, 16.826], [9.569, 9.844, 16.422], [2.849, 6.329, 15.164], [4.872, 6.486, 20.535], [1.091, 4.388, 16.769], [6.674, 6.153, 18.774], [4.87, 2.489, 22.111], [10.124, 6.45, 22.496], [1.374, 9.211, 20.726], [3.124, 3.637, 22.549], [7.604, 3.364, 17.206], [6.621, 1.196, 22.482], [5.856, 2.004, 18.291], [3.124, 10.326, 21.006], [1.366, 1.241, 20.526], [6.626, 10.327, 21.009], [4.87, 1.236, 20.526], [3.419, 9.142, 14.678], [10.125, 10.33, 21.012], [10.126, 8.894, 22.544], [9.806, 2.47, 18.335], [4.875, 9.209, 20.72], [8.374, 1.24, 20.53], [4.876, 7.743, 22.116], [1.376, 5.917, 18.251], [7.913, 1.602, 18.385], [1.371, 2.488, 22.116], [1.324, 9.227, 18.505], [6.619, 3.637, 22.539], [2.116, 8.038, 15.632], [8.56, 6.926, 18.422], [9.518, 3.943, 17.148], [8.377, 7.743, 22.117], [9.45, 9.946, 14.509], [6.622, 5.077, 21.015], [3.123, 5.078, 21.022], [4.801, 6.68, 18.309], [3.407, 2.806, 16.861], [1.375, 7.745, 22.121], [10.122, 1.198, 22.487], [4.833, 5.313, 16.921], [5.07, 8.503, 17.482], [8.467, 8.215, 16.761], [10.124, 5.08, 21.022], [8.377, 6.489, 20.534], [4.584, 5.459, 14.61], [0.248, 7.5, 15.301], [8.297, 0.769, 16.673], [8.375, 3.963, 20.729], [8.378, 9.212, 20.724], [3.065, 10.275, 18.869], [3.124, 6.45, 22.492], [6.828, 10.291, 18.934], [3.12, 1.195, 22.477], [1.373, 3.964, 20.734], [6.627, 6.447, 22.487], [5.296, 9.016, 15.281], [9.98, 5.15, 18.846], [4.869, 3.96, 20.724], [8.372, 2.491, 22.116], [10.121, 3.64, 22.548], [5.017, 0.099, 18.142], [2.474, 7.565, 17.641], [1.37, 6.491, 20.538], [9.265, 5.317, 14.411], [1.33, 2.122, 14.688], [1.927, 2.865, 13.166], [0.833, 0.19, 13.447], [2.857, 4.022, 14.148], [9.115, 6.879, 15.47], [6.676, 1.494, 14.616], [8.204, 9.192, 13.535], [8.384, 3.371, 12.05], [10.568, 7.564, 18.478], [5.617, 7.085, 15.023], [6.643, 9.744, 14.036], [2.212, 3.293, 15.682], [1.032, 5.64, 13.645], [1.136, 9.753, 16.609], [1.679, 2.204, 18.525]]}, "run_times": ["melt and quench of 2 cells with the learned potential PET-MAD, 64 runs (160 atoms): 2,497 to 6,176 s each on 4 vCPUs (AMD EPYC, Intel Xeon).", "r²SCAN relaxation, 125 runs (160 atoms): 102 to 936 s each on 16 vCPUs (AMD EPYC, Intel Xeon).", "HSE06 single point, 4 runs (160 atoms): 386 to 855 s each on 16 vCPUs (AMD EPYC, Intel Xeon)."]}